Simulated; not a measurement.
{"formula": "CdGa4P4S", "space_group": "R3m", "property": "second-order optical susceptibility", "method": {"name": "r²SCAN perturbation theory to third order, for the electrons at low frequency with the ions held", "program": "The DFT code, with our own scripts for the figures over directions", "known_error": "In our tests on 17 crystals with gaps over 1.5 eV in r²SCAN, a main entry was typically 15% from the one measured with infrared light and at worst 3 times it, in NaNO₂, and small entries were far rougher."}, "notes": ["The response has local fields but no excitons, and keeps r²SCAN's own gap, which is about 1.9 eV on its k-mesh, though a mesh can miss the band edges.", "d is half of χ⁽²⁾, in Voigt's notation with x along a and z along c. Symmetry, and Kleinman's at low frequency, gives the entries that aren't listed, and all change sign in the inverted crystal.", "A powder's d is Kurtz and Perry's root mean square over orientations, which ignores phase matching. The largest d is a size, without its sign.", "The remaining notes are on the crystal's structure and ground state.", "The gap in r²SCAN is typically 20 to 30% too narrow, by our tests."], "structure": {"cell": {"a": 3.885, "c": 48.454}, "sites": [["Cd", "3a", 0, 0, 0], ["Ga", "3a", 0, 0, 0.1969], ["Ga", "3a", 0, 0, 0.4007], ["Ga", "3a", 0, 0, 0.5947], ["Ga", "3a", 0, 0, 0.7988], ["P", "3a", 0, 0, 0.0516], ["P", "3a", 0, 0, 0.2459], ["P", "3a", 0, 0, 0.4497], ["P", "3a", 0, 0, 0.8478], ["S", "3a", 0, 0, 0.6421]], "relaxed_in": "r²SCAN", "starting_structure": "a calculated one, made by putting other elements into a structure from the Materials Project or the Crystallography Open Database and relaxing it with the learned potential PET-OMat"}, "values": {"powder_d_pm_per_V": 34.7, "largest_d_with_pump_and_harmonic_polarised_alike_pm_per_V": 51.7, "light_polarised_for_that_d": "along c", "d_pm_per_V": {"d33": 51.7, "d22": -32.6, "d31": -23.0}, "refractive_indices_for_light_polarised": {"across c": 2.938, "along c": 2.934}, "miller_ratio_pm_per_V": 0.078}, "ground_state": {"method": "r²SCAN", "program": "dft", "energy_above_hull_meV_per_atom": 21, "magnetic_order": "none"}, "notes_on_the_results": {"notes": ["Miller's ratio is the powder's d over the cube of the mean linear susceptibility. The run bounds its own numerical error at 0.01 pm/V in an entry of d."]}, "run_times": {"this_property": ["r²SCAN DFPT Raman tensors and χ⁽²⁾ with their ground state (10 atoms, 49 k-points, 392-point k-mesh for the density and further k-points of its own for the field's response): 9.8 min on 16 vCPUs (AMD EPYC)."]}}